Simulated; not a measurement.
{"formula": "InGaP2", "space_group": "R3m", "property": "lattice thermal conductivity", "of": {"temperature_K": 300}, "method": {"name": "the phonons' Boltzmann equation with three-phonon, four-phonon and isotope scattering, and wave-like tunnelling between branches, on forces from r²SCAN", "program": "The DFT code, phono3py 4.13 and FourPhonon 1.3, with our own scripts for the force constants", "known_error": "In our test of r²SCAN near 300 K on 44 crystals that are bonded in three dimensions, it lay typically 13% above single crystals' measured values and 50% above polycrystals', and one in ten was off by a factor of 2."}, "notes": ["In and Ga are ordered here on sites with like surroundings, over which a real sample may mix them at random. The conductivity is the ordered model's. Scattering by disorder is left out, so the disordered alloy's may be several times lower, above all where it mixes unlike masses.", "The conductivity is a mean over directions, for the perfect lattice as it is at 0 K, whether or not that survives to this temperature.", "The force constants were fitted to the forces in 150 randomly displaced supercells, with Born charges found by perturbation theory with r²SCAN.", "The strongest bonds set the cubic forces' share, which says little of a loosely held atom.", "The carriers' medians are weighted by the heat that each mode carries, and that of the free path needn't be the product of the other two. These medians follow whichever modes still carry the heat, so more scattering can raise them.", "Branches are counted from the lowest at each wavevector.", "The phonons' mesh has 3,249 wavevectors, and a listed mode's share of the heat is that of all its equivalent wavevectors together. The modes nearest Γ also stand for the longer waves that the mesh misses, so their shares, and those of the lowest frequencies, depend on the mesh. The four-phonon rates are sampled at random, so the lifetime and share of a mode that is scattered mostly that way can be far off.", "The grains' walls are taken to scatter every phonon.", "Wavevectors q are in the reciprocal axes of the conventional cell."], "caution": "The crystal's structure or ground state is in some doubt; see the notes after the results.", "structure": {"cell": {"a": 4.014, "c": 19.761}, "sites": [["In", "3a", 0, 0, 0], ["Ga", "3a", 0, 0, 0.4997], ["P", "3a", 0, 0, 0.1293], ["P", "3a", 0, 0, 0.6187]], "relaxed_in": "r²SCAN", "starting_structure": "a calculated one from the Materials Project"}, "values": {"conductivity_W_per_m_K": 45, "conductivity_by_axis_W_per_m_K": {"a": 46, "b": 46, "c": 42}, "isotopically_pure_conductivity_W_per_m_K": 46, "conductivity_in_100_nm_grains_W_per_m_K": 14, "lattice_thermal_diffusivity_mm2_per_s": 28, "isochoric_heat_capacity_MJ_per_m3_K": 1.61, "heat_carriers": {"median_free_path_nm": 330, "median_speed_km_per_s": 2.5, "median_lifetime_ps": 130, "percent_of_heat_capacity_that_carries_half_the_heat": 2.0}, "frequency_below_which_heat_is_carried_cm-1": {"50%": 60, "90%": 99}, "percent_of_heat_by_frequency_cm-1": {"0 to 20": 8, "20 to 40": 16, "40 to 60": 26, "60 to 80": 28, "80 to 100": 12, "100 to 120": 5, "over 120": 5}, "percent_of_heat_by_branch": {"1": 29, "2": 31, "3": 21, "4": 8, "5": 10, "6": 1, "7 to 12": 0}, "modes_that_carry_the_most_heat": [{"branch": 1, "at": "q = (1/19, 0, 0)", "equivalent_wavevectors": 6, "frequency_cm-1": 15, "speed_km_per_s": 3.0, "lifetime_ps": 1100, "percent_of_heat": 3.1}, {"branch": 3, "at": "q = (0, 1/19, 1/3)", "equivalent_wavevectors": 6, "frequency_cm-1": 42, "speed_km_per_s": 5.3, "lifetime_ps": 230, "percent_of_heat": 1.9}, {"branch": 3, "at": "q = (1/19, 0, 1/3)", "equivalent_wavevectors": 6, "frequency_cm-1": 39, "speed_km_per_s": 5.2, "lifetime_ps": 220, "percent_of_heat": 1.8}, {"branch": 2, "at": "q = (1/19, 0, 0)", "equivalent_wavevectors": 6, "frequency_cm-1": 16, "speed_km_per_s": 3.1, "lifetime_ps": 560, "percent_of_heat": 1.7}, {"branch": 3, "at": "q = (1/19, 0, 0)", "equivalent_wavevectors": 6, "frequency_cm-1": 28, "speed_km_per_s": 5.6, "lifetime_ps": 170, "percent_of_heat": 1.6}, {"branch": 1, "at": "q = (1/19, 0, 1/3)", "equivalent_wavevectors": 6, "frequency_cm-1": 24, "speed_km_per_s": 3.2, "lifetime_ps": 520, "percent_of_heat": 1.6}, {"branch": 3, "at": "q = (1/19, 1/19, 1/3)", "equivalent_wavevectors": 12, "frequency_cm-1": 55, "speed_km_per_s": 4.9, "lifetime_ps": 130, "percent_of_heat": 1.5}, {"branch": 1, "at": "q = (0, 0, 1/3)", "equivalent_wavevectors": 2, "frequency_cm-1": 16, "speed_km_per_s": 2.7, "lifetime_ps": 1200, "percent_of_heat": 1.2}], "heat_capacity_weighted_anharmonic_linewidth_percent_of_frequency": 0.49, "cubic_forces_at_classical_thermal_displacements_percent_of_harmonic": 16, "four_phonon_percent_of_heat_carrying_phonons_scattering": 20, "tunnelling_percent_of_conductivity": 0}, "ground_state": {"method": "r²SCAN", "program": "dft", "energy_above_hull_meV_per_atom": 42, "magnetic_order": "none"}, "notes_on_the_results": {"notes": ["The conductivity would be 29% higher without four-phonon scattering, and 1% lower in the relaxation-time approximation.", "Our own correction for the longest sound waves, which phono3py's mesh samples poorly, gives 8% of the conductivity.", "A separate calculation of its harmonic spectrum, by frozen waves, found no imaginary mode at its own wavevectors.", "The remaining notes are on the crystal's structure and ground state.", "Another structure of this formula, one from Alexandria in space group I-42d, lies 30 meV per atom below the crystal.", "At its size, the gap in r²SCAN is typically 20 to 40% too narrow, by our tests, and can be under half the real one."]}, "run_times": {"this_property": ["Drawing of randomly displaced supercells: 1 s on 4 vCPUs (AMD EPYC).", "r²SCAN single point, 143 runs: from 4 s (16 atoms, 2×2×2 k-mesh) to 39 s (32 atoms, 24 k-points) on 4 vCPUs, summing to 25 min.", "r²SCAN single point, 11 runs: from 5 s (28 atoms, 16 k-points) to 12 s (32 atoms, 12 k-points) on 16 vCPUs, summing to 1.7 min.", "r²SCAN DFPT permittivity and Born charges with their ground state (4 atoms, 256 k-points, 864-point k-mesh for the density and further k-points of its own for the field's response): 76 s on 4 vCPUs (Intel Xeon 6975P-C).", "phono3py and FourPhonon, phonon Boltzmann transport with three-phonon scattering and randomly sampled four-phonon processes, after a fit of force constants to given forces (4 atoms, 3,249 three-phonon q-points): 2.4 min on 16 vCPUs (AMD EPYC).", "Together these used 2.8 vCPU-hours."]}}